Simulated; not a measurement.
{"formula": "Ni3In2S2", "space_group": "R-3m", "property": "surface energy and work function", "of": {"face": "(1 0 -1 1)", "termination": "half a plane of NiIn, with S at 0.98 Å beneath it as cut"}, "method": {"name": "r²SCAN on a slab", "program": "dft", "known_error": "In our r²SCAN tests, work functions were 0.2 eV too low on average and up to 0.7 (37 faces of 16 crystals), and five elements' mean surface energies within 21% of measurement; compounds' are untested."}, "notes": ["The slab has no spin, so any moment that Ni would take up at the face is left out.", "The surface stress is rough: in our test on one face of a metal, it went from 0.8 to 1.9 N/m with the mesh and the thickness.", "The cut leaves half of one plane on each side, and a face that ends in a whole plane can have very different values.", "The cut breaks 11.7 Ni–In (2.69 to 2.73 Å), 7.8 Ni–Ni (2.69 Å), 3.9 In–S (3.01 Å) and 3.9 Ni–S (2.15 Å) bonds per nm², besides 7.8 In–S (3.19 Å) contacts, for the two new faces together.", "The slab is bare and stoichiometric. A learned potential (PET-OMat) chose its cut and starting positions, from which r²SCAN relaxed it. A reconstruction may have been missed, and no other thickness was tried."], "values": {"surface_energy_J_per_m2": 1.01, "work_function_eV": 4.73, "tensile_surface_stress_averaged_over_directions_N_per_m": 0.2, "outer_atoms_move_out_from_slab_middle_A": {"In": -0.22, "Ni": -0.41}}, "structure": {"cell": {"a": 5.375, "c": 13.486}, "sites": [["Ni", "9d", 0.5, 0, 0.5], ["In", "3a", 0, 0, 0], ["In", "3b", 0, 0, 0.5], ["S", "6c", 0, 0, 0.277]], "relaxed_in": "r²SCAN", "starting_structure": "a calculated one from the Materials Project", "slab": {"atoms": 56, "thickness_A": 17.6, "surface_cell": {"a": 5.37, "b": 9.51, "gamma": 90.0}}}, "ground_state": {"method": "r²SCAN", "program": "dft", "energy_above_hull_meV_per_atom": 0, "magnetic_order": "none"}, "notes_on_the_results": {"notes": ["Another cut of this face gives 1.13 J/m², as the mean of its two sides."]}, "run_times": {"this_property": ["The learned potential PET-OMat, first guess at the structure, which DFT may not use (7 atoms): 9 s on 4 vCPUs (AMD EPYC).", "The learned potential PET-OMat, screening and relaxations of candidate slabs, 3 runs (at most 112 atoms): from 47 s (1 face) to 5.6 min (12 faces) on 16 vCPUs, summing to 7.4 min.", "r²SCAN relaxation in a fixed cell, 5 runs (cell with vacuum): from 32 s (28 atoms, 49 k-points, 5 steps) to 1.8 min (56 atoms, 28 k-points, 8 steps) on 16 vCPUs (AMD EPYC), summing to 5.5 min.", "r²SCAN single point, 7 runs: from 42 s (28 atoms, 121 k-points, cell with vacuum) to 1.9 min (56 atoms, 66 k-points, cell with vacuum) on 16 vCPUs (AMD EPYC), summing to 8.8 min.", "r²SCAN single point, 3 runs (7 atoms): from 59 s (1,815 k-points) to 2.1 min (1,870 k-points) on 4 vCPUs (AMD EPYC), summing to 5.1 min.", "Together these used 6.2 vCPU-hours.", "These runs were for 5 cuts of its faces together."]}}